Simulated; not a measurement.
{"formula": "Na2HgO2", "space_group": "I4/mmm", "property": "point defect", "of": {"defect": "Li on Hg's site"}, "method": {"name": "r²SCAN supercell at one k-point, searched from several starting structures in PBEsol, relaxed in VASP, given its energies by single points in our DFT code, corrected for its size, and set against HSE06's band edges", "program": "VASP 6.6.1 for the supercells' structures, with our DFT code for their energies, our DFT code for the band edges and the permittivity, and pydefect 0.10.1 for the correction", "known_error": "Twenty-four acceptors' levels were 0.26 eV from measured ones on average, and mostly too deep, and localised holes were up to 0.8 eV too deep; formation energies were 0.5 eV off for Schottky and Frenkel pairs, nearly all in halides, and a like calculation of neutral oxygen vacancies was 0.8 eV off. All those tests but the oxygen vacancies' had VASP's energies for the supercells, and not our DFT code's. The cells weren't relaxed again in our DFT code, which would usually change the energies only slightly. A capture's relaxation and emission peak are more sensitive to that."}, "notes": ["Charges from +3 to −1 were calculated, in a supercell of 60 atoms whose images lie 9.8 Å apart. There, at one mean-value k-point, away from Γ, VASP relaxed 15 defect structures with PBEsol, and then, with r²SCAN, the best at each charge that the defect held. A relaxation stops, often at its first step in the second functional, once it is predicted to gain under 4 meV more in the first or 8 meV in the second, and that gain is counted. One that runs out of steps may have up to 50 meV left. The size correction (after Kumagai and Oba) uses a static permittivity of 5.8 to 7.3 by axis.", "O₂ is taken as no richer than at 1000 K and 1 bar, and all else is at 0 K.", "The remaining notes are on the crystal's structure and ground state.", "The gap in r²SCAN is typically 20 to 30% too narrow, by our tests."], "caution": "Some of these results are doubtful; see the notes after them.", "values": {"host_band_gap_eV": 2.96, "stable_charges": [0, -1], "further_charges_may_be_stable": true, "transition_levels": [{"charges": "0/-1", "above_valence_band_eV": 1.8, "below_conduction_band_eV": 1.15, "kind": "hole localised at the defect"}], "formation_energy_with_fermi_level_at_valence_band_top_eV": {"0": 1.21, "-1": 3.01}, "formation_energy_with_fermi_level_in_mid_gap_eV": 1.21, "growth_for_these_energies": {"favours_the_defect": "most", "chemical_potentials_from_elements_at_0_K_eV": {"Li": -2.42, "Hg": -0.87}, "in_equilibrium_with": ["O₂ gas at 1000 K and 1 bar", "solid Li₂O from the Materials Project", "solid Na₂O from the Materials Project"]}, "unpaired_electrons": {"0": 1, "-1": 0}, "capture_of_a_carrier": {"charge_before": 0, "captures": "electron", "zero_phonon_line_eV": 1.15, "relaxation_energy_eV": 0.61, "mean_phonon_energy_meV": 40, "huang_rhys_factor": 15.1, "classical_barrier_to_nonradiative_capture_eV": 0.12, "emission_peak_if_radiative_eV": 0.54, "emission_width_at_300_K_eV": 0.46}}, "structure": {"cell": {"a": 3.388, "c": 13.296}, "sites": [["Na", "4e", 0, 0, 0.3229], ["Hg", "2a", 0, 0, 0], ["O", "4e", 0, 0, 0.1487]], "relaxed_in": "r²SCAN", "starting_structure": "a measured one from the Crystallography Open Database"}, "ground_state": {"method": "r²SCAN", "program": "our DFT code", "energy_above_hull_meV_per_atom": 0, "magnetic_order": "none"}, "notes_on_the_results": {"notes": ["Aligned by the mean electrostatic potential, HSE06's valence-band top lies 0.75 eV below r²SCAN's, and its conduction-band bottom 0.11 eV above r²SCAN's, whose gap is 2.09 eV with the supercell's settings. These values leave out spin–orbit coupling, which narrows the ground state's gap by 0.09 eV. Unless it is said below, a deep level stays put while those edges move, so its depth changes by that edge's shift.", "The formation energies and levels are from single points in our DFT code with r²SCAN, at the same k-point, on the structures that VASP relaxed: the perfect cell's and the defect's at charges of +2, +1, 0 and −1, and also as the trapped hole distorts it. The elements' energies are our DFT code's too, as the chemical potentials are. The structures, the spins, the orbitals that decide which states count and the relaxation that follows a capture are VASP's. So are r²SCAN's own gap and band edges above, and the energy by which the perfect crystal traps a carrier, which therefore compares only roughly with the energies here.", "At the level (0/−1) the hole is localised on a single O (one with 1 Li and 5 Na neighbours). Its energy is taken from the orbital that it empties, in the distorted cell with that orbital filled, since r²SCAN would spread it out, and moves with the valence-band top from r²SCAN to HSE06.", "At a charge of −1, it has 2 O at 1.81 Å, where Hg had 2 O at 1.98 Å. At a charge of +2, with one unpaired electron and 69% of the atoms' spin on one O, it has 2 O at 1.82 to 1.87 Å, where Hg had 2 O at 1.98 Å, and 2 O atoms have moved 0.9 to 1.0 Å off their sites, and two O have formed a bond of 1.51 Å. At a charge of 0 the defect has the localised hole. 82% of its orbital is on one O. The O's bond to Li, of 1.81 Å, lengthens by 0.06 Å, and its 5 bonds to Na, of 2.36 Å, change by between −0.01 and +0.09 Å.", "At a charge of 0 the defect can capture an electron from the conduction-band bottom, which frees 1.15 eV. The atoms then move, by 2.3 amu^½ Å in mass-weighted distance, and give 0.61 eV to phonons, so the emission peaks at 0.54 eV. Of that relaxation, 0.26 eV is the correction for the cell's size, mostly for the ions' polarisation beyond it. The motion and its forces are only those within the cell. By the forces that set off that motion, the phonons' mean energy is 40 meV, and so the Huang–Rhys factor is 15. That makes the band 0.37 eV wide at half its height in the cold, and 0.46 eV at 300 K. The two states' parabolas cross 0.12 eV up, which is the classical barrier to capture without light. Any error in HSE06's gap passes into these energies. Stiff modes rule the phonons' mean energy, so the Huang–Rhys factor is a lower bound. In our tests in GaN, this method's emission peaks were 0.15 to 0.9 eV too low.", "At a charge of +2, but for the move of the valence-band top to HSE06's, holes are bound hardly more deeply than in the perfect crystal, if at all, and may lie on the host. So that charge isn't counted. By this method a hole also traps itself in the perfect crystal, by perhaps 0.25 eV, so no more than the rest of its depth binds it to the defect. Whether a charge more positive than 0 is stable isn't known, since that turns on an energy that this method can't give.", "These numbers aren't settled, and are only for information. With the Fermi level at the valence-band top, the formation energy came out at 1.06 eV at a charge of +2 and 1.15 eV at +1. Counted from the valence-band top, the runs put the level (+2/0) at 0.07 eV.", "Only the nearest neighbours are listed, so longer bonds may be left out. HSE06 often makes so wide a gap too narrow, by a few tenths of an eV or, in the widest, by over 2 eV, so levels may lie further from one edge or both than is given, and one just inside the true gap may be missed. The edges' error also passes into the formation energies of charged states, and of those with a shallow or localised carrier.", "The remaining notes are on the crystal's structure and ground state.", "Learned potentials relaxed some other structures of this formula and put them higher, and DFT didn't calculate them, so one may still be lower."]}, "run_times": {"this_property": ["Our DFT code, r²SCAN single point (5 atoms, 147 k-points): 3 s on 4 vCPUs (AMD EPYC).", "Our DFT code, HSE06 single point with band energies, 2 runs (5 atoms, 147 k-points): 14 s (bands at 1 k-point) and 19 s (bands at 2 k-points) on 16 vCPUs (AMD EPYC).", "Our DFT code, r²SCAN single point with band energies (5 atoms, 243 k-points, bands at 4 k-points): 5 s on 4 vCPUs (AMD EPYC).", "Our DFT code, r²SCAN DFPT Γ-point phonons, permittivity and Born charges with their ground state (5 atoms, 243 k-points, further k-points of its own for the field's response): 24 s on 4 vCPUs (AMD EPYC).", "pydefect, finite-size charge corrections, 20 runs: 2 to 4 s each on 4 vCPUs (AMD EPYC), summing to 55 s.", "Our DFT code, r²SCAN single point, 6 runs (60 atoms, 1 k-point): from 19 s (charged cell) to 1.9 min (spin-polarised) on 4 vCPUs (Intel Xeon), summing to 6.0 min.", "Our DFT code, r²SCAN single point with band energies (5 atoms, 243 k-points, bands at 22 k-points): 13 s on 4 vCPUs (Intel Xeon).", "Its runs, timed or not, include those on the perfect crystal, and any on an element, but not those behind its hull of competing phases."]}}